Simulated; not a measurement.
{"formula": "Rb2Tl3PuO6", "space_group": "C2/m", "property": "refractive index and optical absorption", "method": {"name": "r²SCAN by independent particles, moved to HSE06's gap, without excitons, local fields, phonons or spin–orbit coupling", "program": "dft", "known_error": "We have no test on magnets, and in our tests on 54 other crystals with direct gaps over 1.2 eV, it missed the refractive index measured below the gap by 3% on average."}, "notes": ["In a magnet one shift for all transitions is crude, and those within an ion's own shell, which colour many such crystals, are missing. With Tl and Pu, spin–orbit coupling could lower the edge by anything from almost nothing to about 1.2 eV, and no value from this spectrum is corrected for that. If p, d or f levels of Tl and Pu form a band edge, spin–orbit coupling mixes them, which can brighten a weak or forbidden transition, though not one that parity forbids, and can shrink the spread between polarisations. r²SCAN misplaces the f levels of Pu, so the transitions from or to them are unreliable.", "Spin–orbit coupling, which is left out, splits a partly filled f shell, and may change the gap and this spectrum markedly.", "The onsets share the error of HSE06's gap. We have no test on such magnets, and in our tests on four magnetic dioxides of actinides HSE06 missed the measured gap by 0.3 eV on average.", "The remaining notes are on the crystal's structure and ground state.", "A partly filled 5f shell has several states in r²SCAN, and a calculation can end in one that is up to 0.1 eV per atom above the lowest, with another gap and another ranking of the magnetic orders.", "r²SCAN puts the filled 5f levels of plutonium too high and the empty ones too low, so the real gap may be much wider than r²SCAN's, as it was by 1.5 to 2 eV in our tests of three dioxides.", "With spin–orbit coupling a gap in r²SCAN is usually too narrow, so it needn't be nearer the real one than the gap without.", "r²SCAN can choose the wrong magnetic order, or give one to a crystal that really has none."], "caution": "Some of these results are doubtful; see the notes after them.", "structure": {"cell": {"a": 6.749, "b": 12.048, "c": 6.352, "beta": 108.84}, "sites": [["Rb", "4g", 0, 0.1717, 0], ["Tl", "2c", 0, 0, 0.5], ["Tl", "4h", 0, 0.3516, 0.5], ["Pu", "2b", 0, 0.5, 0], ["O", "4i", 0.3279, 0, 0.2379], ["O", "8j", 0.1839, 0.3863, 0.1761]], "relaxed_in": "r²SCAN", "starting_structure": "a calculated one from the Alexandria database"}, "values": {"refractive_index_at_long_wavelengths": 2.24, "electronic_permittivity": 5.03, "refractive_index_at_589_nm": 2.42, "refractive_index_at_589_nm_by_polarisation": {"at 4° from a": 2.38, "along b": 2.4, "nearly perpendicular to the ab plane": 2.49}, "birefringence_at_long_wavelengths": 0.092, "birefringence_at_589_nm": 0.111, "abbe_number": null, "onset_of_direct_absorption_at_1_per_μm_eV": 2.49, "onset_above_band_gap_eV": 0.4, "onset_of_direct_absorption_at_10_per_μm_eV": 3.23, "direct_absorption_at_589_nm_per_μm": 0.014, "efficiency_of_an_ideal_solar_cell_0.5_μm_thick_by_direct_absorption_percent": 12.1}, "ground_state": {"method": "r²SCAN", "program": "dft", "energy_above_hull_meV_per_atom": 25, "magnetic_order": "ferromagnetic", "kind_of_order_is_decided_in_this_method": false}, "notes_on_the_results": {"notes": ["Every transition is moved up by 0.64 eV, which makes the least direct gap 2.09 eV, as in HSE06. That is also its band gap.", "The transition across r²SCAN's least direct gap, at Γ, is forbidden or nearly so: its Kane energy 2|p|²/m is under 0.01 eV. The first transition at that point whose mean Kane energy is 1 eV or more lies 2.07 eV higher.", "Direct absorption that is under 1 per μm, but can still matter in a thick piece, begins at the least direct gap of 2.09 eV.", "Some polarisation reaches 1 per μm at 2.40 eV, and at 2.59 eV all of them do, a spread of 0.20 eV. The first polarisation lies at 35° from c and the last along b, 90° apart.", "Up to 9 eV, the mean ε₂, smoothed by 0.1 eV, has peaks of 5.2 at 4.3 eV, 4.9 at 5.0 eV, 5.1 at 6.8 eV and 4.7 at 7.5 eV.", "Light of 589 nm lies above the direct gap, so the index there is the real part of a complex one, which we haven't tested and which can change fast with the wavelength. The mean index rises by 0.2041 from 656 to 486 nm, for an Abbe number of 7.0, which doesn't count, since the crystal absorbs at or near those wavelengths.", "Sunlight (AM1.5G) offers 12.8 mA/cm² above the band gap of 2.09 eV, of which a film 500 nm thick on a mirror, with no reflection at its front, absorbs 7.4. With only the radiative loss of a perfect absorber with that gap, a film's efficiency would be 12.1%.", "The remaining notes are on the crystal's structure and ground state.", "The ground state's moments on plutonium are the spins alone, without the orbital moments that spin–orbit coupling brings. The real moments on plutonium, and their order, may be quite different, or they may vanish.", "The magnetic order is undecided, since the lowest states are too close to rank with confidence.", "The gap depends on the order: in r²SCAN and on the same k-points, another state, with opposed spins and no net moment, has a gap that is 0.05 eV wider."]}, "run_times": {"this_property": ["HSE06 single point with band energies, 2 runs (12 atoms, 30 k-points, bands at 4 k-points, spin-polarised): 2.5 to 3.4 min each on 16 vCPUs (Intel Xeon).", "PBEsol+U single point, 2 runs (12 atoms, 12 k-points, spin-polarised): 12 to 15 s each on 4 vCPUs (Intel Xeon).", "PBEsol+U search for the lowest filling of the orbitals (12 atoms, 12 k-points, spin-polarised, light settings): 75 s on 4 vCPUs (Intel Xeon).", "r²SCAN single point with independent-particle optics, 2 runs (12 atoms, 192 k-points, spin-polarised): 40 s (1 k-point for the optics, 30 empty bands) and 5.9 min (60 empty bands, k·p interpolation between the k-points) on 16 vCPUs (Intel Xeon).", "Together these used 3.4 vCPU-hours."]}}